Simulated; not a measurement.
{"formula": "Y2AlSi2", "space_group": "P4/mbm", "property": "relaxed structure and formation energy", "method": {"name": "r²SCAN", "program": "dft", "known_error": "On alloys and other crystals with few anions or none in our tests, it missed measured formation enthalpies by 0.05 eV per atom and volumes by 1.5% on average. Its competing phases and elements may have used any of our builds. Put on one zero, their energies agreed within 0.13 meV per atom in nine of ten, but about one magnetic run in fifty ended in another state."}, "notes": ["A learned potential took the relaxation's first steps, and DFT finished it. No distortion of lower symmetry was looked for, except any that an order of spins or orbitals brings, so the crystal may be unstable against one.", "The hull is built from a list of measured and predicted phases of these elements, in the same method. Most of those were relaxed by a learned potential and then loosely by DFT, which in a few left the potential's cell as it was.", "In our tests the cohesive energies of 22 transition metals missed by 0.4 eV per atom on average, and a compound carries its elements' errors in proportion.", "The states at the Fermi level are averaged over about 0.1 eV.", "The formation energy is relative to hcp Y (ferromagnetic in r²SCAN, unlike the real metal; the moments lower that metal by about 40 meV per Y atom), fcc Al and diamond Si."], "structure": {"cell": {"a": 6.855, "c": 4.31}, "sites": [["Y", "4g", 0.1782, 0.6782, 0], ["Al", "2b", 0, 0, 0.5], ["Si", "4h", 0.377, 0.877, 0.5]], "relaxed_in": "r²SCAN", "before_relaxation": {"source": "a calculated one from the Alexandria database", "space_group": "P4/mbm", "cell": {"a": 6.85, "c": 4.329}, "sites": [["Y", "4g", 0.1779, 0.6779, 0], ["Al", "2b", 0, 0, 0.5], ["Si", "4h", 0.3766, 0.8766, 0.5]]}}, "values": {"formation_energy_eV_per_atom": -0.765, "energy_above_hull_meV_per_atom": 9, "cohesive_energy_eV_per_atom": 5.0, "band_gap_eV": 0.0, "states_at_fermi_level_per_eV_per_atom": 0.28, "unenhanced_sommerfeld_coefficient_mJ_per_K2_per_mol_of_atoms": 0.67, "density_g_per_cm3": 4.28, "volume_Å3_per_atom": 20.25, "magnetic_order": "none", "dimensions_of_bonding": 3, "is_polar": false, "nearest_neighbours_Å": {"Si–Si": 2.39, "Al–Si": 2.72, "Y–Si": 2.89}, "neighbours": {"Y": "6 Si (2 at 2.89 and 4 at 3.01 Å), 4 Al at 3.32 Å and 5 Y (1 at 3.46 and 4 at 3.57 Å)", "Al": "4 Si at 2.72 Å and 8 Y at 3.32 Å", "Si": "1 Si at 2.39 Å, 2 Al at 2.72 Å and 6 Y (2 at 2.89 and 4 at 3.01 Å)"}, "lowest_mixture_of_other_formulas": [{"formula": "Y3AlSi3", "space_group": "Cmcm", "share_of_atoms": 0.7, "formation_energy_eV_per_atom": -0.811, "structure_is_by_analogy": true}, {"formula": "YAlSi", "space_group": "Cmcm", "share_of_atoms": 0.3, "formation_energy_eV_per_atom": -0.667, "structure_is_from": "the Materials Project"}], "energy_above_that_mixture_meV_per_atom": 4}, "measured": ["Measured on Y2AlSi2 (Immm): volume 20.17 Å³/atom (diffraction)."], "notes_on_the_results": {"notes": ["The crystal lies 9 meV per atom above another structure of this formula, a measured one (COD 1526746) in space group Immm. That structure has a formation energy of −0.774 eV per atom and 20.3 Å³ per atom, and is listed with 5 atoms in its primitive cell. On its own mesh of k-points, that structure's gap is zero in r²SCAN.", "The relaxed crystal is itself among the listed phases, one built by analogy with a form of Sc₂AlSi₂.", "No lower state came from starting with parallel spins.", "Its electrons could fill whole bands, but these overlap the next by at least 1.80 eV."]}, "run_times": {"relaxation_and_ground_state": ["The learned potential PET-MAD, first guess at the structure, which DFT may not use (10 atoms): 15 s on 4 vCPUs (AMD EPYC).", "r²SCAN single point, 5 runs (10 atoms): from 7 s (160 k-points, light settings) to 12 s (400 k-points) on 4 vCPUs (AMD EPYC), summing to 49 s.", "r²SCAN relaxation (10 atoms, 180 k-points, 5 steps): 14 s on 4 vCPUs (AMD EPYC).", "r²SCAN single point with band energies (10 atoms, 216 k-points, bands at 128 k-points): 7 s on 16 vCPUs (AMD EPYC).", "Together these used 7.1 vCPU-minutes."]}}